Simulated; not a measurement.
{"formula": "CoRh6Ir5", "space_group": "Immm", "property": "Mössbauer parameters", "of": {"nucleus": "193Ir"}, "method": {"name": "r²SCAN", "program": "dft", "known_error": "These runs use the DFT code's usual PAW data, as the ground state did."}, "notes": ["The hyperfine field rests on the calculated magnetic order, leaves out its orbital and dipolar parts, which can be as large, and isn't given as a value. It has hardly been tested at this nucleus, and may be several times off.", "Spin–orbit coupling is left out, which can move the gradients at and beside Ir. In our tests it moved some heavy elements' by next to nothing, and Bi's in Bi₂Se₃ by over half.", "The gradients are those of the magnetic state, whose order, uneven filling of the orbitals or slight distortion can give a site a gradient or an asymmetry that the structure's symmetry forbids.", "The remaining notes are on the crystal's structure and ground state.", "r²SCAN puts the magnetic metals Cr, Fe and Co too low in energy beside many of their compounds, so one that has been made can seem unstable, most of all where that element is among its competing phases.", "r²SCAN can give a metal moments that are too large, or that the real one lacks, and can choose the wrong order."], "caution": "Some of these results are doubtful; see the notes after them.", "values": {"sites": {"Ir1": {"isomer_shift_mm_per_s": 0.56, "quadrupole_splitting_mm_per_s": -0.55, "Vzz_1e21_V_per_m2": -3.57, "asymmetry": 0.0, "Vzz_axis": "along c", "contact_hyperfine_field_T": null}, "Ir2": {"isomer_shift_mm_per_s": 0.53, "quadrupole_splitting_mm_per_s": -0.34, "Vzz_1e21_V_per_m2": -2.02, "asymmetry": 0.71, "Vzz_axis": "along c", "contact_hyperfine_field_T": null}, "Ir3": {"isomer_shift_mm_per_s": 0.59, "quadrupole_splitting_mm_per_s": 0.35, "Vzz_1e21_V_per_m2": 2.19, "asymmetry": 0.47, "Vzz_axis": "along c", "contact_hyperfine_field_T": null}}, "mean_isomer_shift_mm_per_s": 0.56}, "structure": {"cell": {"a": 3.794, "b": 7.633, "c": 11.381}, "sites": [["Co", "2a", 0, 0, 0], ["Rh", "4h", 0, 0.2514, 0.5], ["Rh", "8l", 0, 0.2485, 0.1653], ["Ir", "2d", 0.5, 0, 0.5], ["Ir", "4i", 0, 0, 0.3312], ["Ir", "4j", 0.5, 0, 0.1647]], "relaxed_in": "r²SCAN", "starting_structure": "a calculated one from the Alexandria database"}, "ground_state": {"method": "r²SCAN", "program": "dft", "energy_above_hull_meV_per_atom": 25, "magnetic_order": "antiferromagnetic"}, "notes_on_the_results": {"notes": ["The parameters are for atoms at rest. Velocities are for the γ ray of 73 keV. The splitting has the sign of eQVzz, for the ground level's tabulated quadrupole moment Q of +751 mb (Stone, IAEA, INDC(NDS)-0833, 2021). A site's number counts its element's sites in the structure's order.", "At Ir1, a coarser mesh of k-points changes the quadrupole splitting by 0.04 mm/s.", "At Ir1 the calculation gives a contact hyperfine field of size 10.5 T.", "At Ir2 the calculation gives a contact hyperfine field of size 0.7 T.", "At Ir3 the calculation gives a contact hyperfine field of size 5.6 T.", "By Löwdin's projections in the DFT code, Ir1's d orbitals hold 7.82 electrons, and dxy + dx²−y² − (dxz + dyz)/2 − dz² is −0.01, with z along the axis of Vzz; Ir2's d orbitals hold 7.85 electrons, and dxy + dx²−y² − (dxz + dyz)/2 − dz² is +0.02, with z along the axis of Vzz; Ir3's d orbitals hold 7.86 electrons, and dxy + dx²−y² − (dxz + dyz)/2 − dz² is 0.00, with z along the axis of Vzz. These counts move charge from anions to cations, so they compare only between sites with like neighbours, and to about 0.03 electron. A positive imbalance makes Vzz more positive, but uneven p orbitals, which aren't counted, often outweigh it.", "The isomer shift is against Ir metal, from the density at the nucleus by a straight line that is fitted to the measured shifts of 7 sites. So few sites make the known error itself unsure, and five of them are complex ions, which we calculated in salts of our own choice."]}, "run_times": {"this_property": ["r²SCAN single point with electric field gradients (24 atoms, 576 k-points, spin-polarised): 5.5 min on 16 vCPUs (Intel Xeon).", "r²SCAN single point with electric field gradients on a coarser k-mesh as a check (24 atoms, 270 k-points, spin-polarised): 65 s on 16 vCPUs (Intel Xeon).", "r²SCAN single point (24 atoms, 270 k-points, spin-polarised): 2.9 min on 16 vCPUs (Intel Xeon).", "Together these used 2.5 vCPU-hours."]}}